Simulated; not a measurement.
{"step": "COH* → CO* + H*", "face": "η₂-CuAl(001)", "about": "Part of a network of reactions for the thermal atomic layer deposition of CuAl on itself. The slab was cut from the crystal at rev-vdW-DF2's lattice (a = 12.064, b = 4.085, c = 6.914 Å), and is 11.3 Å thick, with its lowest 70% of atoms held and Al and Cu outermost. That cell is monoclinic, with β = 124.9°. In rev-vdW-DF2 it had the lowest surface energy of 43 endings of 6 low-index faces that aren't polar, each in its smallest cell, at chemical potentials midway between those of the film's equilibria with its two neighbouring solids. In rev-vdW-DF2's tests of this slab with Cl, CO and an adatom, a finer k-mesh than the energies' moved an energy of adsorption by up to 0.02 eV (1.6%), a wider cell (where the site was the same) by 0.01 eV (1.1%), and more held layers by 0.05 eV (3.6%), where the percentages are of those energies' mean size. The film is taken to be this form of the crystal, though it may grow in another, or be amorphous.", "method": "Plane-wave PAW DFT in our DFT code. rev-vdW-DF2 made the structures and vibrations, from starts that learned potentials proposed, and r²SCAN+rVV10, optB88-vdW and RPBE are single points on those structures. optB88-vdW is close kin to rev-vdW-DF2, so their agreement shows little, and RPBE has no dispersion, so it binds large fragments too weakly. A star marks what is adsorbed. Each fragment is alone in its cell on a clean face, where a film that grows is crowded and rough. Energies are electronic, with no zero-point energy unless they say so. The slab is Al60Cu55, with its lowest 80 atoms held, in a cell of 1.23 nm² by 27.5 Å, with a dipole correction. Its k-mesh is 2×2 shifted for structures and 3×3 shifted for energies, which are extrapolated from a Gaussian smearing of 0.2 eV. Each energy had a search for lower electronic states. rev-vdW-DF2's also tested for a magnet, and the other methods have spin only where it found one. Wavenumbers are with the slab held still, so by the reduced mass the stretch of a bond to one of its atoms is too low, by up to about half where that atom is much the lighter. Reactants and products are each at their lowest found, and apart, from runs that aren't among those timed here. Atoms count as bonded within 1.22 times the sum of their covalent radii plus 0.1 Å, and hollows of different stacking aren't told apart.", "search": "The learned potential PET-MAD began 18 scans and 40 guesses with the bonds half made, and refined the lowest, which it also tried at 24 other places. Another learned potential climbed from 32 copies of the lowest tops. DFT tried 3 of the lowest paths, and a lower one may exist. Moves between sites and conformers are taken to be faster than the step. One calculator jumped between all these structures, which is the likely cause of any warning on its trajectory's energy.", "known_errors": ["Against 15 barriers of small molecules on Ru, Rh, Ir and NiAl, derived from measurements (three are those of functionals that match molecular beams, one of them RPBE), the mean absolute error was 0.41 eV (46% of the mean size) in rev-vdW-DF2, 0.50 (55%) in r²SCAN+rVV10, 0.35 (39%) in optB88-vdW and 0.16 (18%) in RPBE. On average rev-vdW-DF2 put the 7 from the gas 0.56 eV (77%) too low, the 5 splittings on the surface 0.29 eV (31%) too low and the 3 recombinations 0.28 eV (22%) too high. In rev-vdW-DF2, 29 differences between them of over 0.2 eV (0.87 on average) were 58% off, and 86% had the right sign. So rev-vdW-DF2 missed our pass mark (0.2 eV and 25%, with differences under 50% off and 85% right in sign). RPBE met it. Trends between faces are barely tested. No measured case had a halogen, a precursor or a large ligand, or was on Mo or a silicide.", "A random 162 steps were searched again on PET-MAD alone, about three times as hard and from another seed. In rev-vdW-DF2 its top was over 0.1 eV lower (about 14% of a typical barrier) in 24, and that much higher in 11. Only 10 of the lower ones were converged saddles that lead to the products, and those were at most 0.5 eV lower.", "As a test of the program alone, VASP made r²SCAN+rVV10 single points on the same structures for 1099 steps of smaller fragments without spin. Its barriers differed from our DFT code's by a mean 0.004 eV (0.6% of their mean size), and by at most 0.03."], "outcome": "The top is a saddle that was converged on DFT's forces, with a negative curvature along its mode. DFT relaxations from its two sides gave the structures before and after it. Those could stop at 0.05 eV/Å, so either may be a shelf and no true minimum.", "top_above_the_reactants_eV": {"rev-vdW-DF2": 0.73, "r²SCAN+rVV10": 0.88, "optB88-vdW": 0.74, "RPBE": 0.76, "range": "0.15 eV, 19% of their mean size (0.15 eV without RPBE)"}, "reaction_energy_eV": {"rev-vdW-DF2": -0.78, "r²SCAN+rVV10": -0.75, "optB88-vdW": -0.85, "RPBE": -1.13, "range": "0.38 eV, 43% of their mean size (0.10 eV without RPBE)", "signs": "agree"}, "rates": {"about": "By transition-state theory, at kT/h over the highest in free energy of the top and the two sides, with no tunnelling, diffusion or count of equivalent paths. Where two fragments meet, a constant is per site, and is to be multiplied by both coverages. The adsorbate's atoms vibrate harmonically on a rigid slab, with imaginary modes and those under 50 cm⁻¹ raised to that, which understates the entropy of what is loosely bound.", "°C": [200, 300, 400], "forward": {"rev-vdW-DF2_zero_point_change_to_the_top_eV": -0.17, "rev-vdW-DF2_prefactor_over_the_top_at_300_°C_per_s": "6.2e+12", "log10_rate_constant_per_s": {"rev-vdW-DF2": [6.8, 7.9, 8.7], "r²SCAN+rVV10": [5.2, 6.6, 7.5], "optB88-vdW": [6.7, 7.8, 8.6], "RPBE": [6.5, 7.6, 8.4], "range": [1.6, 1.3, 1.2], "range_without_RPBE": [1.6, 1.3, 1.2]}}, "backward": {"rev-vdW-DF2_zero_point_change_to_the_top_eV": -0.06, "rev-vdW-DF2_prefactor_over_the_top_at_300_°C_per_s": "2.2e+11", "log10_rate_constant_per_s": {"rev-vdW-DF2": [-4.1, -1.4, 0.5], "r²SCAN+rVV10": [-5.4, -2.5, -0.5], "optB88-vdW": [-5.0, -2.1, -0.2], "RPBE": [-8.1, -4.8, -2.4], "range": [4.0, 3.4, 2.9], "range_without_RPBE": [1.3, 1.1, 1.0]}}}, "in_rev-vdW-DF2": {"apart": {"COH*": "C to 2 Al and 1 Cu; O to 1 Al", "CO*": "C to 1 Al", "H*": "H to 1 Al"}, "along_the_path": {"before": {"eV_against_the_top_on_the_structures_mesh": -0.75, "parting_O2–H3_Å": 0.98, "bonded": "C to 2 Al and 1 Cu; O to 1 Al"}, "top": {"eV_against_the_top_on_the_structures_mesh": 0.0, "parting_O2–H3_Å": 1.37, "bonded": "C to 2 Al and 1 Cu; O to 1 Al; H to 1 Cu"}, "after": {"eV_against_the_top_on_the_structures_mesh": -0.87, "parting_O2–H3_Å": 3.01, "bonded": "C to 3 Al; O to 1 Al; H to 1 Al and 1 Cu"}}, "at_the_top": {"bonds_to_the_slab_Å": {"C1–Al(s)": [1.98, 2.04], "C1–Cu(s)": [2.33], "O2–Al(s)": [1.93], "H3–Cu(s)": [1.73]}, "own_bonds_Å": {"C1–O2": 1.42}, "bader_charge_e": -1.94, "bader_charges_e": {"C1": -0.89, "O2": -1.16, "H3": 0.1}, "work_function_eV": {"clean": 4.09, "with_it": 4.36}, "d_band_centre_of_the_bonded_atoms_when_clean_eV": -3.68, "largest_move_of_a_slab_atom_Å": 0.56, "wavenumbers_cm-1": "1268i 238 287 316 434 571 855 915 1061", "structure_Å": "C1 0.00 0.00 0.93; O2 1.26 0.01 1.57; H3 1.67 1.29 1.32; Cu(s) 0.46 0.27 -1.34; Al(s) -0.86 1.72 0.26; Al(s) -0.73 -1.69 0.19; Al(s) 2.48 -0.14 0.10; Cu(s) 1.67 2.27 -0.11"}}, "run_times": ["a search for a fragment's poses with the learned potential PET-MAD (118 atoms): 287 s on 16 vCPUs (AMD EPYC).", "a search for a step's saddles with the learned potential PET-MAD (118 atoms): 1,884 s on 16 vCPUs (Intel Xeon).", "rev-vdW-DF2 search for a saddle and its ends in our DFT code, with the learned potential PET-MAD choosing the steps (118 atoms): 2,622 s on 16 vCPUs (Intel Xeon).", "rev-vdW-DF2 relaxation of a slab in our DFT code (115 atoms): 109 s on 16 vCPUs (Intel Xeon).", "rev-vdW-DF2 single point on a slab in our DFT code, with a search for lower electronic states, 3 runs (115 to 118 atoms): 61 to 696 s each on 16 vCPUs (AMD EPYC, Intel Xeon).", "r²SCAN+rVV10 single point on a slab in our DFT code, with a search for lower electronic states, 2 runs (115 to 118 atoms): 171 to 450 s each on 16 vCPUs (AMD EPYC, Intel Xeon).", "optB88-vdW single point on a slab in our DFT code, with a search for lower electronic states, 2 runs (115 to 118 atoms): 81 to 266 s each on 16 vCPUs (Intel Xeon).", "RPBE single point on a slab in our DFT code, with a search for lower electronic states, 2 runs (115 to 118 atoms): 43 to 55 s each on 16 vCPUs (AMD EPYC).", "searches for saddles and their ends with a learned potential, and not DFT (118 atoms): 10 s on one shared H100.", "rev-vdW-DF2 force constants of an adsorbate by finite differences in our DFT code (118 atoms): 1,111 s on 16 vCPUs (Intel Xeon)."]}